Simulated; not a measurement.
{"series": "C on S's site in different crystals", "what_changes": "the host, in order of its band gap", "about": "These values are gathered from the members' own records, and the series may have further members that aren't given here. A pair of members is compared in the methods that have both. The methods disagree on it if two put it in opposite orders, each by more than any stated margin, and it's otherwise too close to tell if one is within that margin. Signs are counted likewise. A percentage is null where the mean size is within the margin. Agreement between methods doesn't show that they're right.", "quantities": [{"quantity": "the donor level, at which it stops being positive, in eV below the conduction-band bottom", "methods_and_checks": ["Each member is one guest atom in a supercell at one k-point, corrected for the cell's size, and usually by a larger cell in r²SCAN, which in narrow gaps has four. With VASP its structures were searched for in PBEsol and relaxed in r²SCAN, with rVV10 where that is named. The hybrids HSE06 and DD-RSH-CAM, in our DFT code, start mainly from those and from each other's, and r²SCAN's levels are set against HSE06's band edges, so the three aren't independent. Spin–orbit coupling is left out. Where an element has several sites, members may be on different ones. A value that isn't settled is left out, and the members' own records have further doubts. On 104 measured levels r²SCAN was 14% of the gap off on average, which passed our mark. It missed on 3d metals on a site and in Ge. On 105 measured levels HSE06 was 13% of the gap off on average, which passed our mark. It missed on 3d metals on a site, on interstitials and in Ge. On 98 measured levels DD-RSH-CAM was 16% of the gap off on average, which passed our mark. It missed on 3d metals on a site, on interstitials, in Ge, on single acceptors, on interstitial hydrogen and on 3d metals. The tests of the method as it's run here weren't blind: the calculation, and our rules for which values count, were refined after results on those cases had been seen, though nothing was fitted to them. In earlier blind tests against measurement, all three passed our mark on hydrogen and missed it on single donors, and r²SCAN passed it on 3d metals and missed it on single acceptors. A level in the gap is never negative, so the tally of signs says nothing here."], "members": [{"member": "PbS (Fm-3m)", "note": "It is (+2/−2) in r²SCAN+rVV10. It is (+3/−2) in HSE06. It isn't settled in DD-RSH-CAM.", "r²SCAN+rVV10": 0.79, "HSE06": 0.61}, {"member": "MoS2 (P6_3/mmc)", "note": "None is counted, though there may be one, in each method."}, {"member": "MoS2 (R3m)", "note": "None is counted, though there may be one, in each method."}, {"member": "Ge4Se3S (P-1)", "note": "None is counted, though there may be one, in each method."}, {"member": "WS2 (P6_3/mmc)", "note": "None is counted, though there may be one, in each method."}, {"member": "Ge4SeS3 (P-1)", "note": "It is (+4/0) in HSE06 and DD-RSH-CAM. None was found in r²SCAN+rVV10.", "HSE06": 1.59, "DD-RSH-CAM": 1.5}, {"member": "HfS2 (P-3m1)", "note": "It is (+1/−2) in r²SCAN+rVV10.", "r²SCAN+rVV10": 1.13, "HSE06": 1.1, "DD-RSH-CAM": 1.14}, {"member": "Sb2S3 (Pnma)", "note": "It is (+2/−2) in r²SCAN+rVV10. It is (+2/0) in HSE06 and DD-RSH-CAM.", "r²SCAN+rVV10": 0.92, "HSE06": 0.91, "DD-RSH-CAM": 0.87}, {"member": "CdS (F-43m)", "note": "It is (+2/0) in r²SCAN and DD-RSH-CAM.", "r²SCAN": 1.27, "HSE06": 1.11, "DD-RSH-CAM": 1.33}, {"member": "CdS (P6_3mc)", "note": "It is (+2/0) in each method.", "r²SCAN+rVV10": 1.6, "HSE06": 1.34, "DD-RSH-CAM": 1.61}, {"member": "Zn4SeS3 (P-43m)", "note": "It is (+2/0) in r²SCAN and DD-RSH-CAM.", "r²SCAN": 2.77, "HSE06": 2.63, "DD-RSH-CAM": 3.01}], "agreement": {"margin": 0.05, "all methods": {"on_each_member's_sign": {"agree": 7, "disagree": 0}, "on_each_pair's_order": {"agree": 16, "disagree": 1, "too_close_to_tell": 1}}, "DD-RSH-CAM against HSE06": {"on_each_member's_sign": {"agree": 6, "disagree": 0}, "on_each_pair's_order": {"agree": 13, "disagree": 1, "too_close_to_tell": 1}, "mean_difference": 0.13, "mean_absolute_difference_as_percent_of_the_mean_size": 12.0, "mean_absolute_difference_in_changes_between_members_as_percent_of_their_mean_size": 33.6}, "r²SCAN+rVV10 against HSE06": {"on_each_member's_sign": {"agree": 4, "disagree": 0}, "on_each_pair's_order": {"agree": 6, "disagree": 0}, "mean_difference": 0.12, "mean_absolute_difference_as_percent_of_the_mean_size": 12.1, "mean_absolute_difference_in_changes_between_members_as_percent_of_their_mean_size": 37.8}, "r²SCAN against HSE06": {"on_each_member's_sign": {"agree": 2, "disagree": 0}, "on_each_pair's_order": {"agree": 1, "disagree": 0}, "mean_difference": 0.15, "mean_absolute_difference_as_percent_of_the_mean_size": 8.0, "mean_absolute_difference_in_changes_between_members_as_percent_of_their_mean_size": 1.3}}}, {"quantity": "the acceptor level, at which it turns negative, in eV above the valence-band top", "methods_and_checks": ["Each member is one guest atom in a supercell at one k-point, corrected for the cell's size, and usually by a larger cell in r²SCAN, which in narrow gaps has four. With VASP its structures were searched for in PBEsol and relaxed in r²SCAN, with rVV10 where that is named. The hybrids HSE06 and DD-RSH-CAM, in our DFT code, start mainly from those and from each other's, and r²SCAN's levels are set against HSE06's band edges, so the three aren't independent. Spin–orbit coupling is left out. Where an element has several sites, members may be on different ones. A value that isn't settled is left out, and the members' own records have further doubts. On 104 measured levels r²SCAN was 14% of the gap off on average, which passed our mark. It missed on 3d metals on a site and in Ge. On 105 measured levels HSE06 was 13% of the gap off on average, which passed our mark. It missed on 3d metals on a site, on interstitials and in Ge. On 98 measured levels DD-RSH-CAM was 16% of the gap off on average, which passed our mark. It missed on 3d metals on a site, on interstitials, in Ge, on single acceptors, on interstitial hydrogen and on 3d metals. The tests of the method as it's run here weren't blind: the calculation, and our rules for which values count, were refined after results on those cases had been seen, though nothing was fitted to them. In earlier blind tests against measurement, all three passed our mark on hydrogen and missed it on single donors, and r²SCAN passed it on 3d metals and missed it on single acceptors. A level in the gap is never negative, so the tally of signs says nothing here."], "members": [{"member": "PbS (Fm-3m)", "note": "It is (+2/−2) in r²SCAN+rVV10. It is (+3/−2) in HSE06. It isn't settled in DD-RSH-CAM.", "r²SCAN+rVV10": 0.01, "HSE06": 0.19}, {"member": "MoS2 (P6_3/mmc)", "r²SCAN+rVV10": 0.68, "HSE06": 0.59, "DD-RSH-CAM": 0.63}, {"member": "MoS2 (R3m)", "r²SCAN+rVV10": 0.64, "HSE06": 0.58, "DD-RSH-CAM": 0.63}, {"member": "Ge4Se3S (P-1)", "note": "It is (0/−2) in r²SCAN+rVV10. A spread carrier makes it less sure in HSE06 and DD-RSH-CAM.", "r²SCAN+rVV10": 0.26, "HSE06": 0.31, "DD-RSH-CAM": 0.2}, {"member": "WS2 (P6_3/mmc)", "r²SCAN+rVV10": 0.61, "HSE06": 0.53, "DD-RSH-CAM": 0.59}, {"member": "Ge4SeS3 (P-1)", "r²SCAN+rVV10": 0.19, "HSE06": 0.32, "DD-RSH-CAM": 0.26}, {"member": "HfS2 (P-3m1)", "note": "It is (+1/−2) in r²SCAN+rVV10. It is (0/−2) in HSE06 and DD-RSH-CAM.", "r²SCAN+rVV10": 0.73, "HSE06": 0.82, "DD-RSH-CAM": 0.95}, {"member": "Sb2S3 (Pnma)", "note": "It is (+2/−2) in r²SCAN+rVV10. It is (0/−2) in HSE06 and DD-RSH-CAM.", "r²SCAN+rVV10": 0.91, "HSE06": 0.97, "DD-RSH-CAM": 0.97}, {"member": "CdS (F-43m)", "r²SCAN": 1.15, "HSE06": 1.18, "DD-RSH-CAM": 1.68}, {"member": "CdS (P6_3mc)", "r²SCAN+rVV10": 1.15, "HSE06": 1.18, "DD-RSH-CAM": 1.68}, {"member": "Zn4SeS3 (P-43m)", "r²SCAN": 0.95, "HSE06": 0.95, "DD-RSH-CAM": 1.49}, {"member": "ZnS (F-43m)", "r²SCAN": 1.04, "HSE06": 1.03, "DD-RSH-CAM": 1.58}], "agreement": {"margin": 0.05, "all methods": {"on_each_member's_sign": {"agree": 11, "disagree": 0, "too_close_to_tell": 1}, "on_each_pair's_order": {"agree": 55, "disagree": 1, "too_close_to_tell": 7}}, "DD-RSH-CAM against HSE06": {"on_each_member's_sign": {"agree": 11, "disagree": 0}, "on_each_pair's_order": {"agree": 48, "disagree": 0, "too_close_to_tell": 7}, "mean_difference": 0.2, "mean_absolute_difference_as_percent_of_the_mean_size": 30.0, "mean_absolute_difference_in_changes_between_members_as_percent_of_their_mean_size": 78.6}, "r²SCAN+rVV10 against HSE06": {"on_each_member's_sign": {"agree": 8, "disagree": 0, "too_close_to_tell": 1}, "on_each_pair's_order": {"agree": 32, "disagree": 0, "too_close_to_tell": 4}, "mean_difference": -0.0344, "mean_absolute_difference_as_percent_of_the_mean_size": 14.0, "mean_absolute_difference_in_changes_between_members_as_percent_of_their_mean_size": 29.1}, "r²SCAN against HSE06": {"on_each_member's_sign": {"agree": 3, "disagree": 0}, "on_each_pair's_order": {"agree": 3, "disagree": 0}, "mean_difference": -0.00667, "mean_absolute_difference_as_percent_of_the_mean_size": 1.3, "mean_absolute_difference_in_changes_between_members_as_percent_of_their_mean_size": 17.4}}}, {"quantity": "formation energy from the elements at 0 K, with the Fermi level in mid-gap, in eV", "methods_and_checks": ["The guest comes from its element at 0 K, and any atom that it replaces returns to its own, so no compound limits their chemical potentials. The Fermi level is in the middle of HSE06's gap, and each method has its own lowest charge there. The elements have r²SCAN's structures and magnetic orders in each method, but for weak moments and moves worth under 0.05 eV, and any change that r²SCAN found in a larger supercell is added in each. Unless it's noted otherwise, the r²SCAN and rev-vdW-DF2 values are VASP's, shifted by our DFT code's difference from it on single points in r²SCAN. The HSE06 value comes from the same code and supercells as its levels, with no dispersion forces. The rev-vdW-DF2 value comes from single points in VASP on r²SCAN's structures and spins, at each charge within 0.5 eV of the lowest in r²SCAN. HSE06's and rev-vdW-DF2's formation energies haven't been checked against measurements."], "members": [{"member": "PbS (Fm-3m)", "r²SCAN+rVV10": 5.33, "HSE06": 5.42, "rev-vdW-DF2": 4.98}, {"member": "MoS2 (P6_3/mmc)", "r²SCAN+rVV10": 3.83, "HSE06": 3.83, "rev-vdW-DF2": 3.78}, {"member": "MoS2 (R3m)", "r²SCAN+rVV10": 3.8, "HSE06": 3.82, "rev-vdW-DF2": 3.75}, {"member": "Ge4Se3S (P-1)", "r²SCAN+rVV10": 3.22, "HSE06": 3.35, "rev-vdW-DF2": 3.35}, {"member": "WS2 (P6_3/mmc)", "r²SCAN+rVV10": 3.6, "HSE06": 3.58, "rev-vdW-DF2": 3.6}, {"member": "Ge4SeS3 (P-1)", "r²SCAN+rVV10": 3.24, "HSE06": 3.31, "rev-vdW-DF2": 3.31}, {"member": "HfS2 (P-3m1)", "r²SCAN+rVV10": 5.01, "HSE06": 5.19, "rev-vdW-DF2": 4.67}, {"member": "Sb2S3 (Pnma)", "note": "The charge in mid-gap is −2 in r²SCAN+rVV10, +2 in HSE06, −2 in rev-vdW-DF2.", "r²SCAN+rVV10": 4.09, "HSE06": 3.87, "rev-vdW-DF2": 4.08}, {"member": "CdS (F-43m)", "r²SCAN": 6.58, "HSE06": 6.85, "rev-vdW-DF2": 6.32}, {"member": "CdS (P6_3mc)", "note": "The charge in mid-gap is 0 in r²SCAN+rVV10, 0 in HSE06, −1 in rev-vdW-DF2.", "r²SCAN+rVV10": 6.55, "HSE06": 6.78, "rev-vdW-DF2": 6.22}, {"member": "Zn4SeS3 (P-43m)", "r²SCAN": 5.65, "HSE06": 5.89, "rev-vdW-DF2": 5.3}, {"member": "ZnS (F-43m)", "r²SCAN": 5.74, "rev-vdW-DF2": 5.38}], "agreement": {"margin": 0.1, "all methods": {"on_each_member's_sign": {"agree": 12, "disagree": 0}, "on_each_pair's_order": {"agree": 51, "disagree": 0, "too_close_to_tell": 6}}, "HSE06 against rev-vdW-DF2": {"on_each_member's_sign": {"agree": 11, "disagree": 0}, "on_each_pair's_order": {"agree": 50, "disagree": 0, "too_close_to_tell": 5}, "mean_difference": 0.23, "mean_absolute_difference_as_percent_of_the_mean_size": 6.1, "mean_absolute_difference_in_changes_between_members_as_percent_of_their_mean_size": 26.7}, "r²SCAN+rVV10 against rev-vdW-DF2": {"on_each_member's_sign": {"agree": 9, "disagree": 0}, "on_each_pair's_order": {"agree": 34, "disagree": 0, "too_close_to_tell": 2}, "mean_difference": 0.103, "mean_absolute_difference_as_percent_of_the_mean_size": 3.5, "mean_absolute_difference_in_changes_between_members_as_percent_of_their_mean_size": 20.3}, "r²SCAN against rev-vdW-DF2": {"on_each_member's_sign": {"agree": 3, "disagree": 0}, "on_each_pair's_order": {"agree": 2, "disagree": 0, "too_close_to_tell": 1}, "mean_difference": 0.323, "mean_absolute_difference_as_percent_of_the_mean_size": 5.7, "mean_absolute_difference_in_changes_between_members_as_percent_of_their_mean_size": 9.8}}}]}